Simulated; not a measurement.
{"formula": "FeNi3Pt", "space_group": "P-1", "property": "electric field gradients and quadrupole couplings", "method": {"name": "r²SCAN", "program": "our DFT code", "known_error": "These runs use our DFT code's usual PAW data, as the ground state did."}, "notes": ["The gradients are for atoms at rest. Vzz is the tensor's principal value of largest size. A coupling is the size of eQVzz/h, for the isotope's tabulated quadrupole moment Q (Stone, IAEA, INDC(NDS)-0833, 2021). A site's number counts its element's sites in the structure's order.", "Spin–orbit coupling is left out, which can move the gradients at and beside Pt. In our tests it moved some heavy elements' by next to nothing, and Bi's in Bi₂Se₃ by over half.", "We haven't compared a gradient at Pt with measurement, so the known error doesn't cover it.", "The gradients are those of the magnetic state, whose order, uneven filling of the orbitals or slight distortion can give a site a gradient or an asymmetry that the structure's symmetry forbids. Where it makes a site's atoms differ, the largest is given. An NQR line leaves out the hyperfine field of that order, which would split it.", "The remaining notes are on the crystal's structure and ground state.", "r²SCAN puts the magnetic metals Cr, Fe and Co too low in energy beside many of their compounds, so one that has been made can seem unstable, most of all where that element is among its competing phases.", "r²SCAN can give a metal moments that are too large, or that the real one lacks, and can choose the wrong order."], "caution": "Some of these results are doubtful; see the notes after them.", "values": {"sites": {"Fe": {"Vzz_1e21_V_per_m2": -1.04, "asymmetry": 0.63}, "Ni1": {"Vzz_1e21_V_per_m2": -1.52, "asymmetry": 0.92, "isotope": "61Ni", "quadrupole_coupling_size_MHz": 5.96, "highest_NQR_line_MHz": 3.37}, "Ni2": {"Vzz_1e21_V_per_m2": 1.92, "asymmetry": 0.9, "isotope": "61Ni", "quadrupole_coupling_size_MHz": 7.53, "highest_NQR_line_MHz": 4.24}, "Ni3": {"Vzz_1e21_V_per_m2": -2.01, "asymmetry": 0.98, "isotope": "61Ni", "quadrupole_coupling_size_MHz": 7.88, "highest_NQR_line_MHz": 4.52}, "Pt": {"Vzz_1e21_V_per_m2": -2.55, "asymmetry": 1.0}}}, "structure": {"cell": {"a": 4.435, "b": 4.442, "c": 6.777, "alpha": 70.75, "beta": 71.01, "gamma": 80.65}, "sites": [["Fe", "2i", 0.1733, 0.2367, 0.4447], ["Ni", "2i", 0.254, 0.757, 0.7444], ["Ni", "2i", 0.3579, 0.2447, 0.0504], ["Ni", "2i", 0.4453, 0.7483, 0.3573], ["Pt", "2i", 0.0478, 0.7346, 0.1591]], "relaxed_in": "r²SCAN", "starting_structure": "a calculated one from the Alexandria database"}, "ground_state": {"method": "r²SCAN", "program": "our DFT code", "energy_above_hull_meV_per_atom": 66, "magnetic_order": "ferromagnetic"}, "notes_on_the_results": {"notes": ["By Löwdin's projections in our DFT code, Pt's d orbitals hold 9.06 electrons, and dxy + dx²−y² − (dxz + dyz)/2 − dz² is +0.01, with z along the axis of Vzz. These counts move charge from anions to cations, so they compare only between sites with like neighbours, and to about 0.03 electron. A positive imbalance makes Vzz more positive, but uneven p orbitals, which aren't counted, often outweigh it.", "The gradient at Pt is what is left of large parts that cancel.", "The gradient at Ni1, Ni2 and Ni3 is less sure than the known error says. In our repeats of gradients over 0.3 × 10²¹ V/m² that passed our other checks, our DFT code's and VASP's sizes differed by over a quarter at 17 of 48 sites of Ni, against 4% of the sites of most other elements.", "At Fe, Ni1, Ni2 and Ni3, a coarser mesh of k-points may change the gradient by up to a quarter, or by 0.04 × 10²¹ V/m² where it is small.", "Where the asymmetry is near 1, Vzz's sign and axis say little."]}, "run_times": {"this_property": ["Our DFT code, r²SCAN single point with electric field gradients (10 atoms, 3,680 k-points, spin-polarised): 10 min on 60 vCPUs (Intel Xeon).", "Our DFT code, r²SCAN single point with electric field gradients on a coarser k-mesh as a check (10 atoms, 1,764 k-points, spin-polarised): 3.2 min on 16 vCPUs (Intel Xeon).", "Our DFT code, r²SCAN single point (10 atoms, 847 k-points, spin-polarised): 4.0 min on 16 vCPUs (Intel Xeon).", "Together these used 12 vCPU-hours."]}}